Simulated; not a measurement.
{"material": "amorphous Si₃₁Ge₁₂Te₅₇", "family": "selector and phase-change alloys", "design": {"base": "Te", "second": "Ge", "second_percent": 12, "third": "Si", "third_percent": 31, "fourth": null, "fourth_percent": 0}, "nominal_atomic_percent": {"Ge": 12.0, "Si": 31.0, "Te": 57.0}, "method": "One cell of this glass, which learned potentials quenched from the melt and DFT then relaxed. One cell's values scatter about the glass's. The melts were cooled under a load, which was chosen to bring six trial glasses near their measured densities. So fast a quench leaves more disorder than a real glass has, and the composition may really crystallise or unmix. VASP then calculated the cells in r²SCAN+rVV10 at one k-point, without spin. A cell counts as relaxed if no force is over 0.15 eV/Å. A learned potential proposes how the ions follow a strain or a field, and directions in which it slides are pinned. That can leave one cell's modulus a fifth too high. The moduli are Voigt's averages, an upper bound. Neighbours are counted within 0.4 Å of the sum of their covalent radii but not across four-membered rings, and their means are over the atoms. The mean bond length averages each kind of bond's median. The formation energy is from the elements' crystals and molecules, whose runs had their own cutoff and k-meshes, with no correction. The electrons' responses are plain r²SCAN's. The spectrum is of independent electrons on a finer mesh, with the empty bands raised by HSE06's shift. Tauc's line is fitted where α is 100,000 to 400,000 per cm. The index is at 1550 nm, from that spectrum alone. The index leaves out the defects' absorption, below the Tauc gap or under 0.25 eV in r²SCAN. A nearly gapless cell's index can be a fifth from the others'.", "check_against_measurements": {"summary": "Against measurements on chalcogenide films and glasses, this method's mean error, and its root-mean-square error in a change, were: density 3% low and 4% (32 cases, and 1 with no value); Young's modulus 14% low and 20% (32 cases); index 7% high and 11% (18 cases); dielectric constant κ 4% high and 24% (8 cases, and 2 with no value); Tauc gap 22% low and 29% (27 cases). Over amorphous materials of all sorts, they were 1% high and 2% for 50 bond lengths, and 1% high and 13% for 53 coordination numbers. Between like materials the Tauc gap did no better than predicting no change. There were too few cases to judge dielectric constant κ. No formation energy or thermal conductivity was compared.", "properties": {"density": {"bar": "met", "least_change_taken_as_resolved": "10%"}, "Young's modulus": {"bar": "missed, with an error in a change of 20%, against a bar of 13% and 44% for predicting no change", "least_change_taken_as_resolved": "22%"}, "refractive index": {"bar": "missed, with an error in a change of 11%, against a bar of 3.5% and 22% for predicting no change", "least_change_taken_as_resolved": "13%"}, "mean bond length": {"bar": "missed, with an error in a change of 2.7% among films, against a bar of 2% and 22% for predicting no change", "least_change_taken_as_resolved": "4%"}, "mean coordination number": {"bar": "missed, with an error in a change of 13% (15% among films), against a bar of 10% and 69% for predicting no change", "least_change_taken_as_resolved": "17%"}}, "failed": {"Tauc gap, between like materials": "an error in a change of 29%, against a bar of 9% and 24% for predicting no change"}}, "atoms_in_the_cell": {"Ge": 12, "Si": 31, "Te": 57}, "density_g_per_cm3": 4.377, "youngs_modulus_gpa": 21.345, "mean_coordination": 2.86, "mean_bond_length_angstrom": 2.538, "formation_energy_ev_per_atom": 0.038, "bulk_modulus_gpa": 15.899, "shear_modulus_gpa": 8.362, "failures": [], "structure_from_the_learned_potential": {"cubic_cell_side_angstrom": 14.984, "positions_angstrom": {"Ge": [[8.043, 4.097, 13.527], [5.339, 12.941, 4.696], [3.605, 5.928, 0.616], [10.013, 3.376, 12.184], [11.298, 6.954, 13.679], [9.851, 2.106, 6.488], [0.304, 2.472, 11.598], [14.689, 9.175, 8.004], [0.172, 8.106, 14.827], [2.774, 13.034, 2.027], [8.226, 3.663, 0.904], [0.216, 13.507, 2.225]], "Si": [[6.305, 0.965, 11.641], [8.861, 3.544, 10.016], [10.527, 3.431, 1.65], [14.347, 0.394, 10.913], [14.434, 5.893, 9.473], [7.657, 10.707, 7.923], [4.833, 13.573, 8.832], [5.07, 2.094, 0.086], [13.226, 0.721, 14.317], [6.852, 14.642, 8.421], [1.211, 12.415, 9.534], [10.57, 4.033, 3.959], [7.475, 6.433, 13.518], [1.677, 1.077, 8.418], [8.557, 13.7, 9.814], [1.848, 8.675, 8.933], [11.807, 11.551, 4.261], [2.115, 0.345, 4.732], [13.004, 6.127, 2.518], [9.129, 11.432, 6.242], [7.663, 5.521, 9.465], [2.566, 13.901, 8.257], [5.988, 2.922, 13.065], [0.239, 5.982, 5.677], [5.904, 6.731, 0.272], [8.371, 10.763, 4.105], [5.445, 7.606, 8.142], [3.439, 9.386, 1.511], [6.542, 6.37, 11.376], [7.382, 8.506, 7.196], [9.653, 13.671, 6.328]], "Te": [[1.75, 10.193, 14.754], [8.539, 14.857, 12.1], [5.787, 9.269, 0.527], [13.354, 8.45, 12.969], [6.635, 2.045, 9.321], [7.032, 5.583, 2.242], [7.171, 1.265, 1.225], [1.787, 6.565, 10.207], [0.732, 13.46, 11.774], [12.126, 0.377, 12.043], [1.798, 13.17, 5.977], [10.528, 5.95, 11.396], [11.095, 6.488, 4.065], [12.132, 2.481, 5.084], [7.026, 8.648, 4.672], [0.116, 0.888, 3.292], [4.648, 13.998, 11.326], [14.083, 4.535, 7.374], [4.119, 0.079, 3.189], [11.357, 10.264, 6.443], [2.966, 7.288, 2.748], [14.933, 4.751, 3.456], [13.786, 13.33, 0.052], [14.762, 8.471, 5.46], [13.605, 4.433, 11.355], [12.264, 4.882, 0.35], [2.706, 5.657, 6.24], [14.157, 0.615, 8.41], [11.333, 14.04, 4.523], [4.259, 12.842, 14.852], [3.514, 3.482, 1.515], [3.366, 8.366, 6.775], [13.777, 8.42, 2.029], [12.907, 7.892, 9.328], [9.205, 7.087, 8.164], [10.364, 10.32, 2.588], [5.616, 5.125, 7.978], [3.27, 0.404, 14.379], [8.341, 3.814, 4.994], [14.123, 11.702, 8.256], [5.232, 11.373, 7.582], [10.668, 14.263, 8.567], [4.621, 4.76, 11.986], [11.427, 1.082, 1.14], [3.27, 10.938, 3.526], [2.505, 10.489, 10.52], [14.314, 11.524, 3.744], [10.836, 3.486, 8.532], [9.124, 8.172, 14.433], [1.456, 5.977, 14.114], [0.223, 2.291, 14.242], [2.624, 2.226, 6.34], [8.343, 11.226, 10.283], [7.357, 14.828, 5.955], [7.162, 12.481, 2.768], [5.397, 8.452, 10.54], [2.541, 2.586, 10.237]]}}, "structure_relaxed_by_dft": {"cubic_cell_side_angstrom": 15.067, "positions_angstrom": {"Ge": [[8.124, 4.138, 13.543], [5.172, 12.905, 4.678], [3.68, 5.979, 0.61], [10.042, 3.346, 12.165], [11.455, 6.995, 13.663], [10.051, 2.076, 6.427], [0.322, 2.445, 11.654], [14.695, 9.191, 8.045], [0.322, 8.229, 14.861], [3.067, 13.248, 1.656], [8.378, 3.708, 0.847], [0.295, 13.333, 2.154]], "Si": [[6.279, 1.003, 11.758], [8.84, 3.572, 10.021], [10.705, 3.523, 1.552], [14.387, 0.389, 10.954], [14.498, 5.851, 9.501], [7.539, 10.788, 8.049], [4.783, 13.72, 8.905], [5.2, 2.159, 0.108], [13.309, 0.641, 14.378], [6.831, 14.758, 8.493], [1.184, 12.5, 9.518], [10.738, 4.072, 3.862], [7.524, 6.473, 13.568], [1.633, 1.082, 8.376], [8.473, 13.766, 9.934], [1.774, 8.734, 9.003], [11.776, 11.505, 4.52], [2.143, 0.297, 4.639], [13.149, 6.31, 2.465], [9.053, 11.509, 6.427], [7.656, 5.561, 9.5], [2.549, 14.004, 8.239], [6.048, 2.988, 13.158], [0.16, 6.06, 5.731], [5.994, 6.779, 0.274], [8.308, 10.814, 4.295], [5.388, 7.671, 8.276], [3.638, 9.492, 1.564], [6.581, 6.415, 11.43], [7.303, 8.584, 7.322], [9.616, 13.747, 6.481]], "Te": [[2.063, 10.211, 14.734], [8.473, 14.898, 12.23], [6.059, 9.28, 0.777], [13.591, 8.453, 12.968], [6.597, 2.071, 9.431], [7.156, 5.6, 2.21], [7.336, 1.298, 1.158], [1.732, 6.614, 10.277], [0.578, 13.43, 11.786], [12.167, 0.47, 12.101], [1.81, 13.221, 5.972], [10.663, 5.904, 11.395], [11.191, 6.558, 3.992], [12.319, 2.537, 5.003], [6.907, 8.716, 4.816], [0.162, 0.76, 3.175], [4.505, 14.241, 11.375], [14.146, 4.485, 7.388], [4.293, 0.093, 3.29], [11.197, 10.236, 6.693], [3.031, 7.372, 2.728], [15.035, 4.906, 3.449], [13.599, 13.354, 0.126], [14.76, 8.551, 5.484], [13.72, 4.43, 11.451], [12.461, 4.966, 0.303], [2.614, 5.75, 6.345], [14.187, 0.616, 8.45], [11.365, 14.018, 4.737], [5.166, 13.106, 14.985], [3.567, 3.507, 1.481], [3.331, 8.439, 6.856], [13.913, 8.621, 1.941], [12.895, 7.797, 9.303], [9.166, 7.12, 8.169], [10.312, 10.387, 2.785], [5.582, 5.193, 8.046], [3.622, 0.277, 14.46], [8.499, 3.659, 4.856], [14.157, 11.725, 8.279], [5.131, 11.488, 7.695], [10.611, 14.303, 8.737], [4.674, 4.787, 12.041], [11.648, 1.158, 1.19], [3.258, 11.109, 3.48], [2.432, 10.565, 10.576], [14.194, 11.554, 3.993], [10.815, 3.584, 8.516], [9.241, 8.166, 14.448], [1.461, 5.976, 14.278], [0.344, 2.068, 14.285], [2.524, 2.211, 6.277], [8.154, 11.302, 10.429], [7.376, 14.927, 6.05], [7.154, 12.517, 2.888], [5.352, 8.492, 10.694], [2.477, 2.638, 10.175]]}}, "run_times": ["melt and quench on a learned NEP in LAMMPS, and an anneal on PET-MAD-S 1.6, 6 runs (100 atoms): 828 to 1,246 s each on 4 vCPUs (AMD EPYC).", "r²SCAN+rVV10 relaxation in VASP, 6 runs (100 atoms): 403 to 1,587 s each on 16 vCPUs (AMD EPYC, Intel Xeon).", "r²SCAN response to a field in VASP, with no result: 119 s on 16 vCPUs (AMD EPYC).", "r²SCAN+rVV10 elastic constants in VASP, 6 runs (100 atoms): 1,113 to 1,846 s each on 16 vCPUs (AMD EPYC).", "HSE06 levels in VASP, 4 runs (100 atoms): 196 to 239 s each on 16 vCPUs (AMD EPYC).", "r²SCAN optical spectrum in VASP, 4 runs (100 atoms): 483 to 744 s each on 16 vCPUs (AMD EPYC, Intel Xeon).", "r²SCAN response to a field in VASP, 3 runs (100 atoms): 2,399 to 2,707 s each on 16 vCPUs (AMD EPYC, Intel Xeon).", "r²SCAN+rVV10 force constants in VASP, 3 runs (100 atoms): 497 to 1,032 s each on 16 vCPUs (AMD EPYC)."]}